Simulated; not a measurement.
{"material": "amorphous Al₆₈Hf₁₇Si₁₅ oxide", "family": "optical oxide films and glasses", "design": {"base": "Al", "second": "Si", "second_percent": 15, "third": "Hf", "third_percent": 17, "fourth": null, "fourth_percent": 0}, "nominal_atomic_percent": {"Al": 25.56, "Hf": 6.39, "O": 62.41, "Si": 5.64}, "method": "One cell of this glass, which learned potentials quenched from the melt and DFT then relaxed. One cell's values scatter about the glass's. Springs kept the hot anions from pairing. So fast a quench leaves more disorder than a real glass has, and the composition may really crystallise or unmix. VASP then calculated the cells in r²SCAN+rVV10 at one k-point, without spin. A cell counts as relaxed if no force is over 0.15 eV/Å. A learned potential proposes how the ions follow a strain or a field, and directions in which it slides are pinned. That can leave one cell's modulus a fifth too high. The moduli are Voigt's averages, an upper bound. Neighbours are counted within 1.32 times the cation's usual distance to its three nearest anions, and their means are over the cations. The mean bond length averages each kind of bond's median. The formation energy is from the elements' crystals and molecules, whose runs had their own cutoff and k-meshes, with no correction. The electrons' responses are plain r²SCAN's. The spectrum is of independent electrons on a finer mesh, with the empty bands raised by HSE06's shift. Tauc's line is fitted where α is 30,000 to 200,000 per cm, and no gap is given where it ends well below the cells' lowest transitions. The index is at 633 nm, from ε∞ in a finite field, with that spectrum's dispersion.", "check_against_measurements": {"summary": "Against measurements on dense films and bulk glasses of oxides and oxynitrides, this method's mean error, and its root-mean-square error in a change, were: density 1% low and 5% (45 cases); Young's modulus 18% low and 21% (29 cases); index 1% high and 3% (34 cases); dielectric constant κ 3% low and 37% (76 cases); Tauc gap 13% low and 23% (31 cases, and 1 with no value). Over amorphous materials of all sorts, they were 1% high and 2% for 50 bond lengths, and 1% high and 13% for 53 coordination numbers. No formation energy or thermal conductivity was compared.", "properties": {"density": {"bar": "met", "least_change_taken_as_resolved": "12%"}, "Young's modulus": {"bar": "missed, with an error in a change of 21% (23% among films), against a bar of 11% and 64% for predicting no change", "least_change_taken_as_resolved": "26%"}, "refractive index": {"bar": "missed, with an error in a change of 4.1% among films, against a bar of 3.5% and 19% for predicting no change", "least_change_taken_as_resolved": "7%"}, "dielectric constant κ": {"bar": "missed, with an error in a change of 37% (45% among films), against a bar of 15% and 90% for predicting no change", "least_change_taken_as_resolved": "57%"}, "Tauc gap": {"bar": "missed, with an error in a change of 23%, against a bar of 9% and 39% for predicting no change", "least_change_taken_as_resolved": "26%"}, "mean bond length": {"bar": "missed, with an error in a change of 2.7% among films, against a bar of 2% and 22% for predicting no change", "least_change_taken_as_resolved": "4%"}, "mean coordination number": {"bar": "missed, with an error in a change of 13% (15% among films), against a bar of 10% and 69% for predicting no change", "least_change_taken_as_resolved": "17%"}}}, "atoms_in_the_cell": {"Al": 26, "Hf": 7, "O": 63, "Si": 5}, "density_g_per_cm3": 4.414, "youngs_modulus_gpa": 125.683, "mean_coordination": 4.763, "mean_bond_length_angstrom": 1.856, "formation_energy_ev_per_atom": -3.249, "static_dielectric_constant": 8.736, "refractive_index": 1.731, "tauc_gap_ev": 5.857, "bulk_modulus_gpa": 87.533, "shear_modulus_gpa": 49.847, "electronic_dielectric_constant": 2.944, "hse06_gap_between_levels_at_gamma_ev": 5.078, "failures": [], "structure_from_the_learned_potential": {"cubic_cell_side_angstrom": 10.553, "positions_angstrom": {"Al": [[3.156, 6.402, 3.934], [0.266, 7.52, 4.095], [4.695, 8.428, 2.844], [1.948, 0.792, 9.031], [9.074, 4.217, 1.032], [6.758, 6.193, 5.942], [8.147, 1.255, 1.742], [3.626, 7.396, 0.016], [3.167, 9.104, 8.261], [3.486, 6.559, 7.075], [5.426, 5.67, 1.854], [7.32, 8.371, 1.167], [2.569, 9.765, 4.223], [5.637, 4.525, 7.818], [9.023, 10.439, 7.753], [9.635, 2.3, 8.814], [3.982, 3.154, 2.814], [1.015, 9.008, 6.604], [1.037, 5.357, 6.167], [9.675, 10.052, 0.373], [9.187, 7.247, 6.789], [4.979, 0.067, 6.191], [8.886, 3.882, 6.285], [3.345, 2.102, 5.213], [0.603, 2.162, 6.437], [6.838, 10.237, 9.784]], "Hf": [[10.389, 7.223, 10.296], [6.58, 3.669, 4.25], [6.109, 8.08, 8.031], [2.459, 3.787, 8.362], [1.917, 5.408, 1.446], [0.803, 1.463, 3.108], [3.405, 0.202, 1.136]], "O": [[7.034, 1.147, 3.075], [8.701, 3.823, 8.149], [5.498, 0.734, 9.777], [9.838, 0.581, 1.864], [0.499, 1.21, 4.97], [3.403, 0.314, 5.365], [5.158, 6.926, 6.537], [8.644, 4.754, 2.695], [0.071, 3.858, 5.98], [1.325, 5.294, 7.883], [1.503, 1.283, 0.215], [1.013, 9.041, 4.808], [3.385, 1.944, 8.897], [5.732, 3.226, 8.924], [3.894, 2.026, 1.452], [4.088, 7.588, 8.885], [7.383, 9.888, 8.145], [9.861, 8.993, 7.098], [6.48, 8.477, 10.1], [6.171, 10.179, 5.049], [4.831, 2.665, 4.434], [0.099, 6.829, 5.764], [8.48, 5.592, 6.356], [9.174, 7.32, 3.496], [2.517, 2.346, 3.689], [3.085, 4.75, 2.958], [7.041, 6.652, 1.786], [2.003, 10.43, 2.638], [10.142, 3.185, 10.283], [4.73, 9.473, 7.467], [1.89, 6.987, 0.121], [2.676, 5.838, 5.568], [5.609, 4.047, 2.439], [9.059, 8.285, 0.845], [4.758, 6.677, 3.123], [4.605, 10.371, 2.923], [8.325, 5.277, 10.379], [10.523, 5.58, 1.003], [6.101, 4.47, 6.124], [7.489, 7.764, 6.566], [9.345, 6.634, 8.529], [4.051, 8.647, 1.193], [0.35, 9.121, 10.048], [2.993, 10.036, 9.771], [8.17, 2.959, 5.034], [9.461, 1.516, 7.118], [3.474, 8.3, 4.158], [6.761, 5.823, 8.381], [6.996, 5.835, 4.221], [3.962, 5.016, 7.92], [2.389, 2.837, 6.471], [0.89, 2.224, 8.345], [2.093, 3.928, 10.433], [2.309, 7.931, 7.192], [9.337, 0.6, 9.426], [6.521, 8.969, 2.714], [0.766, 3.213, 1.961], [4.14, 5.858, 0.668], [1.513, 6.712, 3.131], [7.73, 10.357, 0.729], [1.78, 10.306, 7.584], [5.182, 1.529, 7.088], [8.091, 2.782, 1.098]], "Si": [[5.012, 1.82, 8.678], [8.289, 5.329, 8.809], [8.095, 6.202, 3.053], [1.004, 2.819, 0.409], [6.163, 10.431, 3.478]]}}, "structure_relaxed_by_dft": {"cubic_cell_side_angstrom": 10.525, "positions_angstrom": {"Al": [[3.171, 6.389, 3.948], [0.278, 7.491, 4.058], [4.711, 8.406, 2.853], [1.931, 0.783, 9.02], [9.035, 4.24, 0.897], [6.712, 6.144, 5.956], [8.1, 1.322, 1.628], [3.59, 7.388, 0.01], [3.149, 9.083, 8.217], [3.456, 6.548, 7.063], [5.395, 5.637, 1.861], [7.303, 8.335, 1.171], [2.582, 9.741, 4.206], [5.604, 4.525, 7.856], [8.963, 10.459, 7.701], [9.596, 2.303, 8.856], [3.964, 3.137, 2.827], [1.011, 9.048, 6.564], [0.99, 5.331, 6.164], [9.639, 9.999, 0.359], [9.167, 7.325, 6.726], [5.004, 0.083, 6.183], [8.844, 3.704, 6.363], [3.316, 2.091, 5.216], [0.617, 2.15, 6.45], [6.797, 10.193, 9.755]], "Hf": [[10.307, 7.14, 10.267], [6.563, 3.629, 4.25], [6.089, 8.033, 8.009], [2.428, 3.784, 8.377], [1.926, 5.407, 1.46], [0.788, 1.44, 3.132], [3.418, 0.201, 1.114]], "O": [[7.011, 1.216, 2.996], [8.654, 3.748, 8.199], [5.444, 0.71, 9.809], [9.792, 0.636, 1.821], [0.533, 1.15, 5.013], [3.425, 0.31, 5.353], [5.124, 6.89, 6.502], [8.567, 4.662, 2.596], [0.045, 3.827, 5.975], [1.253, 5.263, 7.888], [1.514, 1.256, 0.231], [1.028, 8.994, 4.775], [3.357, 1.934, 8.892], [5.682, 3.235, 8.973], [3.867, 2.034, 1.455], [4.061, 7.555, 8.842], [7.344, 9.854, 8.109], [9.811, 9.062, 6.969], [6.456, 8.437, 10.075], [6.207, 10.231, 5.024], [4.808, 2.654, 4.457], [0.026, 6.77, 5.7], [8.434, 5.49, 6.635], [9.179, 7.244, 3.436], [2.501, 2.329, 3.697], [3.104, 4.74, 2.975], [7.017, 6.605, 1.78], [2.004, 10.404, 2.635], [10.18, 3.193, 10.282], [4.716, 9.43, 7.423], [1.862, 6.956, 0.099], [2.634, 5.817, 5.572], [5.601, 4.021, 2.453], [9.035, 8.258, 0.875], [4.789, 6.652, 3.155], [4.614, 10.358, 2.904], [8.535, 5.423, 10.174], [10.505, 5.543, 1.069], [6.089, 4.427, 6.156], [7.456, 7.72, 6.49], [9.345, 6.802, 8.431], [4.044, 8.615, 1.206], [0.301, 9.057, 9.973], [2.975, 9.98, 9.737], [8.156, 2.915, 5.012], [9.393, 1.586, 7.096], [3.496, 8.283, 4.164], [6.7, 5.855, 8.402], [7.085, 5.764, 4.27], [3.923, 5.009, 7.913], [2.381, 2.833, 6.481], [0.873, 2.199, 8.338], [2.127, 3.907, 10.442], [2.262, 7.918, 7.163], [9.3, 0.593, 9.384], [6.536, 8.961, 2.712], [0.801, 3.184, 2.01], [4.122, 5.862, 0.679], [1.552, 6.719, 3.117], [7.705, 10.328, 0.71], [1.789, 10.309, 7.548], [5.216, 1.511, 7.132], [8.022, 2.796, 0.841]], "Si": [[4.986, 1.819, 8.712], [8.333, 5.401, 8.553], [8.093, 6.129, 3.015], [1.047, 2.799, 0.465], [6.176, 10.449, 3.445]]}}, "run_times": ["melt and quench on the learned potential PET-MAD-S 1.6 (with VASP's single points, to correct its pressure), 6 runs (101 to 104 atoms): 3,765 to 10,303 s each on 4 vCPUs (AMD EPYC, Intel Xeon).", "r²SCAN+rVV10 relaxation in VASP, 6 runs (101 to 104 atoms): 305 to 1,709 s each on 16 vCPUs (AMD EPYC).", "r²SCAN response to a field in VASP, 4 runs (101 to 104 atoms): 900 to 1,355 s each on 16 vCPUs (AMD EPYC, Intel Xeon).", "r²SCAN+rVV10 force constants in VASP, 4 runs (101 to 104 atoms): 488 to 834 s each on 16 vCPUs (AMD EPYC).", "r²SCAN+rVV10 elastic constants in VASP, 6 runs (101 to 104 atoms): 801 to 1,165 s each on 16 vCPUs (AMD EPYC).", "HSE06 levels in VASP, 4 runs (101 to 104 atoms): 133 to 155 s each on 16 vCPUs (AMD EPYC).", "r²SCAN optical spectrum in VASP, 4 runs (101 to 104 atoms): 442 to 1,004 s each on 16 vCPUs (AMD EPYC)."]}